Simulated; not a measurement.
{"series": "Loss of X from Ga(OH)2X as a radical, in the gas", "what_changes": "the ligand X", "about": "These values are gathered from the members' own records, and the series may have further members that aren't given here. A pair of members is compared in the methods that have both. The methods disagree on it if two put it in opposite orders, each by more than any stated margin, and it's otherwise too close to tell if one is within that margin. Signs are counted likewise. A percentage is null where the mean size is within the margin. Agreement between methods doesn't show that they're right.", "quantities": [{"quantity": "the reaction's enthalpy at 298 K, in kJ/mol", "methods_and_checks": ["Single points, in Gaussian bases, on PBE0-D3(BJ) structures, with shared vibrational and spin–orbit terms. CCSD(T) is in a triple-zeta basis, with MP2's correction to quadruple zeta. A member may never have been made. The check that follows covers only the members that are marked as within it. On 36 measured main-group bond enthalpies (nearly all to H, halogens or alkyls, and none of them to Ga or In), ωB97M-V is off by a mean of 10 kJ/mol (3.1%), and passes the marks that were set beforehand."], "members": [{"member": "GaMe(OH)2 (X = Me)", "ωB97M-V": 318.2, "PBE0-D3(BJ)": 308.2, "r²SCAN-D4": 290.7, "ωB97M(2)": 322.0, "CCSD(T)": 323.4}, {"member": "GaF(OH)2 (X = F)", "ωB97M-V": 515.9, "PBE0-D3(BJ)": 503.9, "r²SCAN-D4": 509.3, "ωB97M(2)": 519.4, "CCSD(T)": 525.6}, {"member": "GaCl(OH)2 (X = Cl)", "ωB97M-V": 414.9, "PBE0-D3(BJ)": 410.8, "r²SCAN-D4": 409.5, "ωB97M(2)": 416.3, "CCSD(T)": 417.6}, {"member": "Ga(NMe2)(OH)2 (X = NMe2, dimethylamido)", "ωB97M-V": 300.4, "PBE0-D3(BJ)": 287.6, "r²SCAN-D4": 273.1, "ωB97M(2)": 310.8, "CCSD(T)": 317.5}, {"member": "Ga(OH)3 (X = OH, hydroxo)", "ωB97M-V": 419.9, "PBE0-D3(BJ)": 408.4, "r²SCAN-D4": 405.2, "ωB97M(2)": 428.3, "CCSD(T)": 433.2}], "agreement": {"margin": 4.0, "all methods": {"on_each_member's_sign": {"agree": 5, "disagree": 0}, "on_each_pair's_order": {"agree": 9, "disagree": 1}}, "PBE0-D3(BJ) against ωB97M-V": {"on_each_member's_sign": {"agree": 5, "disagree": 0}, "on_each_pair's_order": {"agree": 9, "disagree": 0, "too_close_to_tell": 1}, "mean_difference": -10.1, "mean_absolute_difference_as_percent_of_the_mean_size": 2.6, "mean_absolute_difference_in_changes_between_members_as_percent_of_their_mean_size": 3.6}, "r²SCAN-D4 against ωB97M-V": {"on_each_member's_sign": {"agree": 5, "disagree": 0}, "on_each_pair's_order": {"agree": 9, "disagree": 1}, "mean_difference": -16.3, "mean_absolute_difference_as_percent_of_the_mean_size": 4.1, "mean_absolute_difference_in_changes_between_members_as_percent_of_their_mean_size": 12.2}, "ωB97M(2) against ωB97M-V": {"on_each_member's_sign": {"agree": 5, "disagree": 0}, "on_each_pair's_order": {"agree": 10, "disagree": 0}, "mean_difference": 5.5, "mean_absolute_difference_as_percent_of_the_mean_size": 1.4, "mean_absolute_difference_in_changes_between_members_as_percent_of_their_mean_size": 4.3}, "CCSD(T) against ωB97M-V": {"on_each_member's_sign": {"agree": 5, "disagree": 0}, "on_each_pair's_order": {"agree": 10, "disagree": 0}, "mean_difference": 9.6, "mean_absolute_difference_as_percent_of_the_mean_size": 2.4, "mean_absolute_difference_in_changes_between_members_as_percent_of_their_mean_size": 6.9}}}, {"quantity": "the length of the bond that breaks, in Å", "methods_and_checks": ["Relaxed in PBE0-D3(BJ), in the DFT code. On 33 measured gas-phase bond lengths, PBE0-D3(BJ) is off by a mean of 0.009 Å (0.5%), and passes the marks that were set beforehand."], "members": [{"member": "GaMe(OH)2 (X = Me)", "PBE0-D3(BJ)": 1.934}, {"member": "GaF(OH)2 (X = F)", "PBE0-D3(BJ)": 1.746}, {"member": "GaCl(OH)2 (X = Cl)", "PBE0-D3(BJ)": 2.128}, {"member": "Ga(NMe2)(OH)2 (X = NMe2, dimethylamido)", "PBE0-D3(BJ)": 1.795}, {"member": "Ga(OH)3 (X = OH, hydroxo)", "PBE0-D3(BJ)": 1.766}]}]}